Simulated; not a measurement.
{"formula": "MgPuO4", "space_group": "P2_1/c", "property": "Bader charges", "method": {"name": "r²SCAN+U (U = 1 eV on Pu), with Bader's analysis of the density", "program": "our DFT code", "known_error": "In our tests on over 100 crystals, our DFT code's and VASP's mean charges of an element differed by 0.01 e in the median, and by about 0.3 e at most, in perchlorates, where our DFT code's match a calculation with all the electrons."}, "notes": ["Sites are numbered by element in the order of the structure's list, and are given only where an element's atoms differ by 0.05 e or more.", "A Bader charge is not an oxidation state: in a salt it's usually smaller, and in an alloy it also counts how the atoms share the space.", "Our own script averages the atoms' charges, and gives any maximum of the density on a bond between two like atoms of a non-metal or metalloid to those atoms.", "The values leave out spin–orbit coupling.", "The remaining notes are on the crystal's structure and ground state.", "r²SCAN+U can choose the wrong magnetic order, or give one to a crystal that really has none."], "caution": "The crystal's structure or ground state is in some doubt; see the notes after the results.", "values": {"mean_charges_e": {"Mg": 1.78, "Pu": 2.73, "O": -1.13}, "charges_of_unlike_sites_e": {"O1": -1.07, "O2": -1.18}, "mean_basin_volumes_Å3": {"Mg": 4.9, "Pu": 13.8, "O": 14.6}}, "structure": {"cell": {"a": 5.695, "b": 4.96, "c": 6.047, "beta": 115.31}, "sites": [["Mg", "2a", 0, 0, 0], ["Pu", "2d", 0.5, 0, 0.5], ["O", "4e", 0.1792, 0.1899, 0.3611], ["O", "4e", 0.3348, 0.6998, 0.6613]], "relaxed_in": "r²SCAN+U (U = 1 eV on Pu)", "starting_structure": "a guess, made by putting other elements into another crystal's structure, and relaxing or resizing it with learned potentials"}, "ground_state": {"method": "r²SCAN+U", "program": "our DFT code", "energy_above_hull_meV_per_atom": 85, "magnetic_order": "ferromagnetic", "kind_of_order_is_decided_in_this_method": false}, "notes_on_the_results": {"notes": ["The remaining notes are on the crystal's structure and ground state.", "The ground state's moments on plutonium are the spins alone, without the orbital moments that spin–orbit coupling brings. The real moments on plutonium, and their order, may be quite different, or they may vanish.", "The magnetic order is undecided, since the lowest states are too close to rank with confidence.", "The gap depends on the order: in r²SCAN+U and on the same k-points, another state, with opposed spins and no net moment, has a gap that is 0.10 eV wider."]}, "run_times": {"this_property": ["Our DFT code, r²SCAN+U single point with Bader charges (12 atoms, 288 k-points, spin-polarised): 65 s on 16 vCPUs (Intel Xeon)."]}}